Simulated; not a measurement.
{"fragment": "CH3F", "formula": "CH3F", "face": "Mo(110)", "about": "Part of a network of reactions for the thermal atomic layer deposition of Mo on itself. The slab was cut from the crystal at rev-vdW-DF2's lattice (a = 3.149 Å), and is 6.7 Å thick, with its lowest 50% of atoms held. In rev-vdW-DF2's tests of this slab with Cl, CO and an adatom, a finer k-mesh than the energies' moved an energy of adsorption by up to 0.03 eV (1.5%), a wider cell (where the site was the same) by 0.02 eV (0.8%), and more held layers by 0.02 eV (0.9%), where the percentages are of those energies' mean size. ", "method": "Plane-wave PAW DFT. rev-vdW-DF2 made the structures and vibrations, from starts that learned potentials proposed, and r²SCAN+rVV10, optB88-vdW and RPBE are single points on those structures. optB88-vdW is close kin to rev-vdW-DF2, so their agreement shows little, and RPBE has no dispersion, so it binds large fragments too weakly. A star marks what is adsorbed. Each fragment is alone in its cell on a clean face, where a film that grows is crowded and rough. Energies are electronic, with no zero-point energy unless they say so. The slab is Mo64, with its lowest 32 atoms held, in a cell of 1.12 nm² by 25 Å, with a dipole correction. Its k-mesh is 2×2 shifted for structures and 3×3 for energies, which are extrapolated from a Gaussian smearing of 0.2 eV. Each energy had a search for lower electronic states. rev-vdW-DF2's also tested for a magnet, and the other methods have spin only where it found one. Free molecules and solids were relaxed in rev-vdW-DF2 too, in cells and meshes of their own, and each method has one cutoff for them and the slab. Atoms count as bonded within 1.22 times the sum of their covalent radii plus 0.1 Å, and hollows of different stacking aren't told apart. Wavenumbers are with the slab held still, so by the reduced mass the stretch of a bond to one of its atoms is too low, by up to about half where that atom is much the lighter.", "search": "The learned potential PET-MAD relaxed 40 starts, which were made by docking it at random sites. It then tried 16 changes to the lowest. Another learned potential relaxed 96 more starts. DFT relaxed 5 of the proposed structures.", "known_errors": ["Against 9 binding energies of H, O and small molecules on Ru, Rh and Ir, derived from measurements, the mean absolute error was 0.33 eV (29% of the mean size) in rev-vdW-DF2, 0.49 (43%) in r²SCAN+rVV10, 0.33 (29%) in optB88-vdW and 0.29 (25%) in RPBE. In rev-vdW-DF2, all of them were too strong. RPBE's error is mostly that of NH₃ and two alkanes, which it binds too weakly or not at all. In rev-vdW-DF2, 7 differences between them of over 0.2 eV (0.61 on average) were 25% off, and 100% had the right sign. So rev-vdW-DF2 missed our pass mark (0.2 eV and 25%, with differences under 50% off and 85% right in sign). Trends between faces are barely tested. No measured case had a halogen, a precursor or a large ligand, or was on Mo or a compound.", "A random 75 early fragments were searched again, about three times as hard and from another seed. In rev-vdW-DF2 that found a state over 0.1 eV lower (3% of a mean formation energy) in 6 of them, by at most 0.8 eV. The larger ones among them had had about 50 to 65 starts on PET-MAD, where later ones have 112."], "adsorption_energy_eV": {"reaction": "CH3F(g) → CH3F*", "rev-vdW-DF2": -0.34, "r²SCAN+rVV10": -0.45, "optB88-vdW": -0.38, "RPBE": 0.08, "range": "0.53 eV, 170% of their mean size (0.11 eV without RPBE)", "signs": "differ, but only by RPBE's"}, "formation_energy_eV": {"reaction": "CH4(g) + HF(g) → CH3F* + H2(g)", "rev-vdW-DF2": 0.77, "r²SCAN+rVV10": 0.75, "optB88-vdW": 0.69, "RPBE": 1.29, "range": "0.60 eV, 69% of their mean size (0.08 eV without RPBE)", "signs": "agree"}, "desorption": {"about": "Whole, by detailed balance with an ideal gas, assuming that every collision sticks with no barrier, on 15 sites a nm². It may react sooner. The adsorbate's atoms vibrate harmonically on a rigid slab, with imaginary modes and those under 50 cm⁻¹ raised to that, which understates the entropy of what is loosely bound.", "°C": [200, 300, 400], "rev-vdW-DF2_zero_point_change_on_adsorbing_eV": 0.03, "free_energy_of_adsorption_at_10_Pa_eV": {"rev-vdW-DF2": [0.7, 0.91, 1.11], "r²SCAN+rVV10": [0.59, 0.79, 0.99], "optB88-vdW": [0.66, 0.86, 1.06]}, "log10_rate_constant_per_s": {"rev-vdW-DF2": [11.6, 12.1, 12.3], "r²SCAN+rVV10": [10.4, 11.0, 11.5], "optB88-vdW": [11.1, 11.6, 12.0], "range": [1.2, 1.1, 0.8]}, "unbound_at_this_structure_or_too_weakly_bound_for_a_rate_in": ["RPBE"]}, "in_rev-vdW-DF2": {"bonded": "F to 1 Mo", "bonds_to_the_slab_Å": {"F5–Mo(s)": [2.42]}, "own_bonds_Å": {"C1–H2": 1.09, "C1–H3": 1.1, "C1–H4": 1.1, "C1–F5": 1.43}, "bader_charge_e": -0.06, "bader_charges_e": {"C1": 0.48, "H2": 0.05, "H3": 0.05, "H4": 0.04, "F5": -0.67}, "work_function_eV": {"clean": 4.84, "with_it": 4.19}, "d_band_centre_of_the_bonded_atoms_when_clean_eV": -0.21, "largest_move_of_a_slab_atom_Å": 0.07, "wavenumbers_cm-1": "36 60 64 101 122 175 898 1133 1135 1404 1421 1427 2953 3050 3069", "poses_and_their_eV_above_it_on_the_structures_mesh": [["F to 1 Mo", 0.0], ["no bond to the slab", 0.21]], "structure_Å": "C1 0.00 0.00 3.41; H2 -0.35 -0.27 4.41; H3 -0.11 1.07 3.22; H4 1.03 -0.34 3.23; F5 -0.85 -0.69 2.49; Mo(s) -0.75 -0.59 0.07"}, "run_times": ["a search for a fragment's poses with the learned potential PET-MAD (69 atoms): 370 s on 16 vCPUs (AMD EPYC).", "relaxations with a learned potential, and not DFT (69 atoms): 12 s on one shared H100.", "rev-vdW-DF2 relaxation of a slab, 6 runs (64 to 69 atoms): 29 to 269 s each on 16 vCPUs (AMD EPYC).", "rev-vdW-DF2 single point on a slab, with a search for lower electronic states, 3 runs (64 to 69 atoms): 20 to 387 s each on 16 vCPUs (AMD EPYC).", "r²SCAN+rVV10 single point on a slab, with a search for lower electronic states, 2 runs (64 to 69 atoms): 166 to 226 s each on 16 vCPUs (AMD EPYC).", "optB88-vdW single point on a slab, with a search for lower electronic states, 2 runs (64 to 69 atoms): 41 to 88 s each on 16 vCPUs (AMD EPYC).", "RPBE single point on a slab, with a search for lower electronic states, 2 runs (64 to 69 atoms): 34 to 45 s each on 16 vCPUs (AMD EPYC).", "rev-vdW-DF2 force constants of an adsorbate by finite differences in the DFT code (69 atoms): 574 s on 16 vCPUs (AMD EPYC)."]}